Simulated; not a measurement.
{"formula": "CaLa2Se4", "space_group": "Fd-3m", "property": "spin–orbit splittings at the band edges", "method": {"name": "r²SCAN with spin–orbit coupling", "program": "dft", "known_error": "In our tests on 11 semiconductors with no atom heavier than tellurium, r²SCAN's split-off energies were typically 5% under the measured ones (in Carrier and Wei, arXiv:cond-mat/0403409), while its gaps are usually too narrow, and its spin splittings have had only one test against measurement (Sakano et al., arXiv:1205.3005)."}, "notes": ["The bands, and so the gap, were made self-consistent with spin–orbit coupling, with no atom moved.", "The crystal has an inversion, which with time reversal keeps every level twofold, so no band's spins are split.", "The remaining notes are on the crystal's structure and ground state.", "The gap in r²SCAN+rVV10 is typically 20 to 30% too narrow, by our tests."], "caution": "The crystal's structure or ground state is in some doubt; see the notes after the results.", "values": {"r²SCAN_gap_without_the_coupling_eV": 2.63, "r²SCAN_gap_with_the_coupling_eV": 2.56, "valence_top_at": "Γ", "conduction_bottom_at": "Γ", "valence_spin_splitting_meV": 0, "valence_spin_splitting_coefficient_α_eV_Å": 0, "conduction_spin_splitting_meV": 0, "conduction_spin_splitting_coefficient_α_eV_Å": 0}, "structure": {"origin_choice": 2, "cell": {"a": 12.397}, "sites": [["La", "16c", 0, 0, 0], ["Ca", "8b", 0.375, 0.375, 0.375], ["Se", "32e", 0.2423, 0.2423, 0.2423]], "relaxed_in": "r²SCAN+rVV10", "starting_structure": "a guess, made by putting other elements into a known structure and scaling its cell"}, "ground_state": {"method": "r²SCAN+rVV10", "program": "dft", "energy_above_hull_meV_per_atom": 149, "magnetic_order": "none"}, "notes_on_the_results": {"notes": ["Without the coupling, neither edge is a threefold level that lies clear of the other bands, so no split-off energy is given.", "The remaining notes are on the crystal's structure and ground state.", "Another structure of this formula, one built by analogy with a form of SrLa₂Se₄, in space group I-42d, lies 143 meV per atom below the crystal."]}, "run_times": {"this_property": ["r²SCAN single point, 2 runs (14 atoms): 11 s (3×3×3 k-mesh) and 13 s (5×5×5 k-mesh) on 4 vCPUs (AMD EPYC).", "r²SCAN single point with band energies, 2 runs (14 atoms, 3×3×3 k-mesh): 18 s (bands at 15 k-points) and 27 s (bands at 22 k-points) on 4 vCPUs (AMD EPYC).", "r²SCAN+SOC single point with band energies (14 atoms, 3×3×3 k-mesh, with a search for the band edges over many further k-points): 9 s on 16 vCPUs (AMD EPYC).", "Together these used 7.0 vCPU-minutes."]}}